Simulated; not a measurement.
{"formula": "AcNiH4", "space_group": "P2_1/m", "property": "relaxed structure and formation energy", "method": {"name": "r²SCAN", "program": "dft", "known_error": "On magnetic metals in our tests, it missed measured formation enthalpies by 0.08 eV per atom and volumes by 2% on average."}, "notes": ["A learned potential took the relaxation's first steps, and DFT finished it. No distortion of lower symmetry was looked for, except any that an order of spins or orbitals brings, so the crystal may be unstable against one.", "The values with spin–orbit coupling rest on a further run, with no atom moved and the spins started along c. All the others leave it out.", "The hull is built from a list of measured and predicted phases of these elements, in the same method. Most of those were relaxed by a learned potential and then loosely by DFT, which in a few left the potential's cell as it was.", "In our tests the cohesive energies of 22 transition metals missed by 0.4 eV per atom on average, and a compound carries its elements' errors in proportion.", "The states at the Fermi level are averaged over about 0.1 eV.", "The formation energy leaves out zero-point energy, which matters with so much hydrogen.", "A label such as H1 counts that element's sites, in the structure's order.", "The formation energy is relative to fcc Ac, ferromagnetic fcc Ni and H₂ molecules.", "Our list of phases has no other structure of this formula, so none was compared.", "Actinium has no stable isotope, so this crystal is radioactive."], "caution": "Some of these results are doubtful; see the notes after them.", "values": {"formation_energy_eV_per_atom": -0.526, "energy_above_hull_meV_per_atom": 0, "cohesive_energy_eV_per_atom": 3.45, "band_gap_eV": 0.0, "states_at_fermi_level_per_eV_per_atom": 0.13, "unenhanced_sommerfeld_coefficient_mJ_per_K2_per_mol_of_atoms": 0.3, "density_g_per_cm3": 7.39, "volume_Å3_per_atom": 10.85, "magnetic_order": "antiferromagnetic", "kind_of_order_is_decided_in_this_method": true, "net_moment_μB_per_formula_unit": 0.0, "formation_energy_with_spin_orbit_eV_per_atom": -0.524, "band_gap_with_spin_orbit_eV": 0.0, "states_at_fermi_level_with_spin_orbit_per_eV_per_atom": 0.13, "dimensions_of_bonding": 3, "is_polar": false, "nearest_neighbours_Å": {"Ni–H": 1.62, "Ac–H": 2.54}, "neighbours": {"Ac": "13 H at 2.54 to 3.04 Å and 6 Ni at 3.18 to 3.43 Å", "Ni": "5 H (2 at 1.62, 1 at 1.63 and 2 at 1.67 Å), 6 Ac at 3.18 to 3.43 Å and 2 Ni at 3.35 Å", "H1": "2 Ni at 1.67 Å (180° apart) and 4 Ac (2 at 2.93 and 2 at 3.04 Å)", "H2": "1 Ni at 1.63 Å and 3 Ac (2 at 2.54 and 1 at 2.60 Å)", "H3": "1 Ni at 1.62 Å and 3 Ac (1 at 2.56, 1 at 2.58 and 1 at 2.62 Å)"}, "lowest_mixture_of_other_formulas": [{"formula": "AcNi2H6", "space_group": "P6/mmm", "share_of_atoms": 0.5, "formation_energy_eV_per_atom": -0.453, "structure_is_from": "Alexandria"}, {"formula": "AcH3", "space_group": "Fm-3m", "share_of_atoms": 0.444, "formation_energy_eV_per_atom": -0.675, "structure_is_from": "the Materials Project"}, {"formula": "Ni", "share_of_atoms": 0.056}], "energy_above_that_mixture_meV_per_atom": 0}, "structure": {"cell": {"a": 4.368, "b": 4.856, "c": 6.464, "beta": 108.19}, "sites": [["Ac", "2e", 0.3608, 0.25, 0.7352], ["Ni", "2e", 0.1443, 0.25, 0.183], ["H", "2a", 0, 0, 0], ["H", "2e", 0.5033, 0.25, 0.157], ["H", "4f", 0.1793, 0.0122, 0.364]], "relaxed_in": "r²SCAN", "before_relaxation": {"source": "a calculated one from the Open Quantum Materials Database", "space_group": "P2_1/m", "cell": {"a": 4.178, "b": 4.923, "c": 6.438, "beta": 108.08}, "sites": [["Ac", "2e", 0.3657, 0.25, 0.7372], ["Ni", "2e", 0.1327, 0.25, 0.184], ["H", "2a", 0, 0, 0], ["H", "2e", 0.5243, 0.25, 0.1627], ["H", "4f", 0.1825, 0.011, 0.3701]]}}, "notes_on_the_results": {"notes": ["Through its 13 H, Ac shares faces with 4 Ac and 3 Ni, edges with 4 Ac and 4 Ni, and corners with 6 Ac. Through its 5 H, Ni shares faces with 3 Ac, edges with 4 Ac, and corners with 2 Ni (Ni–H–Ni 180°).", "The relaxed crystal is itself among the listed phases, one from OQMD.", "DFT often gives a metal weak moments that the real one lacks, so this one's may not be real.", "It has no gap, as the valence and conduction bands overlap, by at least 0.27 eV.", "With spin–orbit coupling it has no gap, as the valence and conduction bands overlap by at least 0.30 eV. Without it there is none, as they overlap by at least 0.27 eV. The two overlaps come from different k-points, so a change in them needn't all be the coupling's."]}, "run_times": {"relaxation_and_ground_state": ["The learned potential PET-OMat, first guess at the structure, which DFT may not use (12 atoms): 15 s on 4 vCPUs (AMD EPYC).", "r²SCAN single point, 7 runs (12 atoms): from 22 s (288 k-points, light settings) to 33 s (72 k-points, spin-polarised) on 4 vCPUs (Intel Xeon), summing to 3.1 min.", "r²SCAN single point, 14 runs: from 11 s to 77 s (both of those: 24 atoms, 120 k-points, spin-polarised, light settings) on 16 vCPUs (Intel Xeon), summing to 8.0 min.", "r²SCAN relaxation, 4 runs: from 56 s (12 atoms, 280 k-points, 7 steps) to 3.6 min (24 atoms, 150 k-points, spin-polarised, 8 steps) on 16 vCPUs, summing to 7.5 min.", "r²SCAN single point with band energies, 3 runs (24 atoms, 336 k-points, spin-polarised): from 48 s (bands at 9 k-points) to 87 s (bands at 261 k-points) on 16 vCPUs (Intel Xeon), summing to 3.5 min.", "r²SCAN single point with density of states (24 atoms, 80 k-points, 640-point k-mesh for the density of states, spin-polarised): 67 s on 16 vCPUs (Intel Xeon).", "r²SCAN+SOC single point with density of states (24 atoms, 80 k-points, 640-point k-mesh for the density of states): 13 min on 16 vCPUs (Intel Xeon).", "r²SCAN+SOC single point with band energies (24 atoms, 80 k-points, bands at 15 k-points): 3.5 min on 16 vCPUs (Intel Xeon).", "Together these used 10 vCPU-hours."]}}